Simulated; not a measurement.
{"formula": "LaYGe2", "space_group": "Pmc2_1", "property": "Bader charges", "method": {"name": "r²SCAN, with Bader's analysis of the density", "program": "our DFT code", "known_error": "In our tests on over 100 crystals, our DFT code's and VASP's mean charges of an element differed by 0.01 e in the median, and by about 0.3 e at most, in perchlorates, where our DFT code's match a calculation with all the electrons."}, "notes": ["Sites are numbered by element in the order of the structure's list, and are given only where an element's atoms differ by 0.05 e or more.", "A Bader charge is not an oxidation state: in a salt it's usually smaller, and in an alloy it also counts how the atoms share the space.", "Our own script averages the atoms' charges, and gives any maximum of the density on a bond between two like atoms of a non-metal or metalloid to those atoms.", "Electrons between the atoms, as in an electride, count as an atom's unless the density has a maximum there."], "caution": "The crystal's structure or ground state is in some doubt; see the notes after the results.", "values": {"mean_charges_e": {"La": 1.25, "Y": 1.51, "Ge": -1.38}, "charges_of_unlike_sites_e": {"Ge1": -1.42, "Ge2": -1.34}, "mean_basin_volumes_Å3": {"La": 24.2, "Y": 18.6, "Ge": 28.5}}, "structure": {"cell": {"a": 4.051, "b": 5.976, "c": 8.255}, "sites": [["La", "2a", 0, 0.132, 0], ["Y", "2b", 0.5, 0.37, 0.3612], ["Ge", "2a", 0, 0.3934, 0.6402], ["Ge", "2b", 0.5, 0.1223, 0.7173]], "relaxed_in": "r²SCAN", "starting_structure": "a calculated one from the Alexandria database"}, "ground_state": {"method": "r²SCAN", "program": "our DFT code", "energy_above_hull_meV_per_atom": 51, "magnetic_order": "ferromagnetic", "kind_of_order_is_decided_in_this_method": false}, "notes_on_the_results": {"notes": ["The remaining notes are on the crystal's structure and ground state.", "The magnetic order is undecided, since the lowest states are too close to rank with confidence. DFT often gives a metal weak moments that the real one lacks, so this one's may not be real."]}, "run_times": {"this_property": ["Our DFT code, r²SCAN single point with Bader charges (8 atoms, 432 k-points, spin-polarised): 79 s on 16 vCPUs (Intel Xeon)."]}}